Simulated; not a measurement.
{"formula": "LiScPuCl6", "space_group": "P-31c", "property": "relaxed structure and formation energy", "method": {"name": "r²SCAN+rVV10", "program": "dft", "known_error": "On compounds of Pa to Cm in our tests, with or without rVV10, it missed over 50 measured formation enthalpies by 0.07 to 0.08 eV per atom and 147 volumes by 2.2% on average."}, "notes": ["A learned potential took the relaxation's first steps, and DFT finished it. No distortion of lower symmetry was looked for, except any that an order of spins or orbitals brings, so the crystal may be unstable against one.", "The values with spin–orbit coupling rest on a further run, with no atom moved and the spins started along c. All the others leave it out. With Pa to Cm we haven't tested the coupling's effect on the formation energy against measurement, and it can differ much between functionals and between programs.", "The hull is built from a list of measured and predicted phases of these elements, in the same method. Most of those were relaxed by a learned potential and then loosely by DFT, which in a few left the potential's cell as it was.", "In our tests the cohesive energies of 22 transition metals missed by 0.4 eV per atom on average, and a compound carries its elements' errors in proportion.", "In our tests the cohesive energies of Th to Cm missed by up to 1 eV per atom.", "The density takes Pu's mass number as 244.", "Through its 6 Cl, Li shares edges with 3 Sc, and corners with 6 Pu. Through its 6 Cl, Sc shares edges with 3 Li, and corners with 6 Pu. Through its 6 Cl, Pu shares corners with 6 Li and 6 Sc.", "Our list of phases has no other structure of this formula, so none was compared.", "A partly filled 5f shell has several states in r²SCAN, and a calculation can end in one that is up to 0.1 eV per atom above the lowest, with another gap and another ranking of the magnetic orders. In our tests, r²SCAN's volumes for metals with moments on plutonium ran from 6% too small to 10% too large.", "The moments on plutonium are the spins alone, without the orbital moment, which opposes the spin and is usually as large or larger. The real moments on plutonium, and their order, may be quite different, and in many such metals they vanish. With five 5f electrons plutonium's real moment is about 1 μB at most, and with six it is zero, so a larger spin here doesn't mean a larger real moment.", "Plutonium has no stable isotope, so this crystal is radioactive.", "Without a U, r²SCAN+rVV10 can turn an insulating oxide or halide with moments into a metal.", "r²SCAN+rVV10 can give a metal moments that are too large, or that the real one lacks, and can choose the wrong order."], "caution": "Some of these results are doubtful; see the notes after them.", "values": {"formation_energy_eV_per_atom": -2.348, "energy_above_hull_meV_per_atom": 38, "cohesive_energy_eV_per_atom": 4.28, "band_gap_eV": 0.0, "states_at_fermi_level_per_eV_per_atom": 0.38, "unenhanced_sommerfeld_coefficient_mJ_per_K2_per_mol_of_atoms": 0.9, "density_g_per_cm3": 3.81, "volume_Å3_per_atom": 24.63, "magnetic_order": "ferromagnetic", "kind_of_order_is_decided_in_this_method": true, "net_moment_μB_per_formula_unit": 6.0, "formation_energy_with_spin_orbit_eV_per_atom": -2.315, "band_gap_with_spin_orbit_eV": 0.0, "states_at_fermi_level_with_spin_orbit_per_eV_per_atom": 0.59, "dimensions_of_bonding": 3, "is_polar": false, "nearest_neighbours_Å": {"Sc–Cl": 2.51, "Li–Cl": 2.54, "Pu–Cl": 2.83}, "neighbours": {"Li": "6 Cl at 2.54 Å [LiCl₆ octahedron, angles 84 to 93°]", "Sc": "6 Cl at 2.51 Å [ScCl₆ octahedron, angles 85 to 93°]", "Pu": "6 Cl at 2.83 Å [PuCl₆ octahedron]", "Cl": "1 Sc at 2.51 Å, 1 Li at 2.54 Å and 1 Pu at 2.83 Å"}, "shortest_distances_of_other_pairs_Å": {"Li–Sc": 3.73}, "lowest_mixture_of_other_formulas": [{"formula": "Pu2Cl5", "space_group": "C2/c", "share_of_atoms": 0.389, "formation_energy_eV_per_atom": -2.505, "structure_is_from": "OQMD"}, {"formula": "LiCl", "space_group": "Fm-3m", "share_of_atoms": 0.222, "formation_energy_eV_per_atom": -2.126, "structure_is_from": "the Materials Project"}, {"formula": "ScCl3", "space_group": "R-3", "share_of_atoms": 0.222, "formation_energy_eV_per_atom": -2.51, "structure_is_from": "the Materials Project"}, {"formula": "ScCl2", "space_group": "R3m", "share_of_atoms": 0.167, "formation_energy_eV_per_atom": -2.289, "structure_is_from": "Alexandria"}], "energy_above_that_mixture_meV_per_atom": 38}, "structure": {"cell": {"a": 6.46, "c": 12.268}, "sites": [["Li", "2c", "1/3", "2/3", 0.25], ["Sc", "2d", "2/3", "1/3", 0.25], ["Pu", "2b", 0, 0, 0], ["Cl", "12i", 0.0028, 0.358, 0.6335]], "relaxed_in": "r²SCAN+rVV10", "before_relaxation": {"source": "a calculated one from the Alexandria database", "space_group": "P-31c", "cell": {"a": 6.547, "c": 12.373}, "sites": [["Li", "2c", "1/3", "2/3", 0.25], ["Sc", "2d", "2/3", "1/3", 0.25], ["Pu", "2b", 0, 0, 0], ["Cl", "12i", 0.0064, 0.3555, 0.6339]]}}, "notes_on_the_results": {"notes": ["The states at the Fermi level are averaged over about 0.1 eV. Its bands overlap so little that this average may be what gives it most of them, so they and the Sommerfeld coefficient are only rough.", "The formation energy is relative to bcc Li, hcp Sc (ferromagnetic in r²SCAN+rVV10, unlike the real metal; the moments lower that metal by about 40 meV per Sc atom), distorted δ-Pu (not its usual form, antiferromagnetic in r²SCAN+rVV10, unlike the real metal) and Cl₂ molecules.", "A distortion to a lower symmetry strains the crystal by up to 1.0% and shifts atoms by up to 0.02 Å, which is averaged out in the structure that is given.", "Any gap is under 0.05 eV, as the valence and conduction bands touch or nearly do. They are at most 0.02 eV apart. DFT can miss strong correlation in the 5f bands of plutonium, so the real states at the Fermi level may be quite different.", "Spin–orbit coupling's change in the states at the Fermi level is so large that it may come from a sharp peak in the density of states, and is then unreliable."]}, "run_times": {"relaxation_and_ground_state": ["The learned potential PET-OMat, first guess at the structure, which DFT may not use (18 atoms): 6 s on 4 vCPUs (AMD EPYC).", "r²SCAN+rVV10 single point (18 atoms, 32 k-points, spin-polarised): 71 s on 4 vCPUs (AMD EPYC).", "r²SCAN+rVV10 single point, 22 runs (spin-polarised): from 20 s (18 atoms, 100 k-points, light settings) to 11 min (36 atoms, 128 k-points) on 16 vCPUs (Intel Xeon), summing to 39 min.", "r²SCAN+rVV10 single point, 2 runs (36 atoms, spin-polarised): 12 min (128 k-points) and 77 min (96 k-points) on 32 vCPUs (Intel Xeon).", "r²SCAN+rVV10 relaxation, 4 runs (spin-polarised): from 3.6 min (18 atoms, 108 k-points, 5 steps) to 25 min (36 atoms, 54 k-points, 6 steps) on 16 vCPUs (Intel Xeon), summing to 51 min.", "r²SCAN+rVV10 relaxation (18 atoms, 108 k-points, spin-polarised, 9 steps): 17 min on 32 vCPUs (Intel Xeon).", "r²SCAN+rVV10 relaxation, with its SCF unconverged (18 atoms, 108 k-points, spin-polarised): 7.7 min on 16 vCPUs (Intel Xeon).", "r²SCAN+rVV10 single point, with its SCF unconverged (36 atoms, 96 k-points, spin-polarised): 14 min on 16 vCPUs (Intel Xeon).", "r²SCAN+rVV10 single point with band energies, 3 runs (18 atoms, 240 k-points, spin-polarised): from 6.1 min (bands at 164 k-points) to 11 min (bands at 63 k-points) on 16 vCPUs (Intel Xeon), summing to 23 min.", "r²SCAN+rVV10 single point with density of states (18 atoms, 48 k-points, 384-point k-mesh for the density of states, spin-polarised): 2.4 min on 16 vCPUs (Intel Xeon).", "r²SCAN+rVV10+SOC single point with density of states (18 atoms, 48 k-points, 384-point k-mesh for the density of states): 25 min on 16 vCPUs (Intel Xeon).", "Together these used 100 vCPU-hours."]}}